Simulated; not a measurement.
{"formula": "BaTi2O5", "space_group": "C2/m", "property": "barrier to an ion's migration", "of": {"ion": "Ba", "charge": 2, "mechanism": "vacancy", "path": "the easiest"}, "method": {"name": "r²SCAN in a supercell, on paths from nudged elastic bands in the learned potential PET-MAD", "program": "The DFT code, with UPET 0.3.1 and ASE 3.30 for the paths", "known_error": "For doubly charged ions in crystals without moments we have compared only four barriers with measurements, which plain r²SCAN missed by 0.1 to 0.3 eV, three of them too low; the highest of those barriers is about 2.7 eV."}, "notes": ["The barrier is the least energy, above the lowest form of one isolated vacancy, at which the hops that were found join into an endless path. The energy to make the vacancy, its binding to other defects, and zero-point motion are left out.", "The supercell has 72 atoms and repeats every 9.5 Å, with the crystal's lattice held. The vacancy is made by removing Ba²⁺, against a uniform background charge, so no polaron goes with it.", "The potential's own figures and the size corrections come from structures that the learned potential PET-MAD relaxed and DFT didn't. The potential was trained on r²SCAN, and has no notion of charge.", "Each energy has its own size correction, for the strain between the defect and its periodic copies, which the potential finds in a cell of 288 atoms. By a sum over point charges, the charge's interaction with its copies makes the barrier too high by about 0.8 eV divided by the static permittivity, which wasn't calculated.", "An element's sites are numbered in the order in which the structure lists them.", "The search follows a limited number of forms and hops, and can miss a lower path.", "Fixed settings of the search for hops, unless a run says otherwise: BFGS relaxes the defect's forms to 0.015 eV/Å or for 150 steps, whichever comes first. Each hop is first relaxed halfway along, in up to 5 of the roomiest ways past the atoms in between. Only hops that may bear on a barrier, and a few more, get a band, by one of those ways. Another way gets one only if its middle lies below that band's top, so a lower way can be missed. A band starts with 5 to 9 images between its ends, and has springs of 1 eV/Å² and the improved tangent. FIRE moves it to 0.3 eV/Å or for 25 steps, and then, with its top image climbing and looser limits for the others, to 0.04 eV/Å or for 80 steps. A band that passes a resting place is split there. A top image that hasn't settled is then moved on its own, by BFGS. A hop is given up if its ends relax to other places, if over 0.12 eV/Å is left on its top image, or if an atom jumps over 2.2 Å between images. In a larger cell BFGS relaxes each form and saddle to 0.01 eV/Å or for 110 steps, with a saddle kept from moving along its band. Any band still running 120 minutes into the search is stopped, and so is any relaxation at 180 minutes.", "Fixed settings of DFT's correction of a hop: it takes up to 10 quasi-Newton steps, which start from the potential's force constants and move no atom over 0.2 Å. They end once the next is predicted to change the energy by under 0.02 eV, or 0.06 after the last that is allowed, and that change is added. A saddle whose first forces reach 0.15 eV/Å (rms) is also tested by a step off it, if any step is left.", "The remaining notes are on the crystal's structure and ground state.", "A measured crystal that otherwise matches it is reported with a distortion to a lower symmetry, which the calculated one lacks.", "A real form can lie above another if it is made at high pressure or temperature. DFT can also misrank two forms, as r²SCAN puts rutile above anatase, and hcp Co above bcc.", "The gap in r²SCAN is typically 20 to 30% too narrow, by our tests."], "caution": "Some of these results are doubtful; see the notes after them.", "structure": {"cell": {"a": 16.938, "b": 3.885, "c": 9.525, "beta": 103.04}, "sites": [["Ba", "2a", 0, 0, 0], ["Ba", "4i", 0.1311, 0, 0.4843], ["Ti", "4i", 0.2945, 0, 0.1267], ["Ti", "4i", 0.3331, 0, 0.8031], ["Ti", "4i", 0.4617, 0, 0.2907], ["O", "2d", 0, 0.5, 0.5], ["O", "4i", 0.0344, 0, 0.7085], ["O", "4i", 0.1756, 0, 0.1619], ["O", "4i", 0.2353, 0, 0.8996], ["O", "4i", 0.2887, 0, 0.6221], ["O", "4i", 0.3479, 0, 0.3133], ["O", "4i", 0.3923, 0, 0.0747], ["O", "4i", 0.4417, 0, 0.7882]], "relaxed_in": "r²SCAN", "starting_structure": "a calculated one from the Materials Project"}, "values": {"barrier_eV": 2.71, "path_crosses_the_crystal": "along b", "hops_calculated_in_DFT": [{"between": "Ba2 and Ba2", "length_Å": 3.88, "direction": "along b", "saddle_above_the_lowest_form_eV": 2.71}, {"between": "Ba2 and Ba2", "length_Å": 4.42, "saddle_above_the_lowest_form_eV": 2.9}], "neighbours_of_the_moving_ion": {"at_the_limiting_saddle": "3 O at 2.28 to 2.66 Å, 3 more O at 2.86 Å and 3 Ti at 3.08 to 3.47 Å", "nearest_other_atom_there": "Ti at 3.71 Å", "nearest_O_there_had_they_not_moved": "1.62 to 2.80 Å", "nearest_O_when_it_is_on_its_lattice_site": "9 at 2.70 to 2.98 Å"}, "size_correction_in_the_barrier_eV": -0.42, "by_the_learned_potential_alone": {"barrier_eV": 2.68, "energies_along_the_limiting_hop_without_size_correction_eV": [0.12, 0.48, 1.45, 2.57, 3.1, 2.6, 1.46, 0.48, 0.12], "limiting_hop_bows_by_Å": 0.3}}, "ground_state": {"method": "r²SCAN", "program": "dft", "energy_above_hull_meV_per_atom": 8, "magnetic_order": "none"}, "notes_on_the_results": {"notes": ["In PET-MAD the perfect supercell is slightly unstable: relaxed from small random shifts, its atoms end up to 0.11 Å from their sites, and its energy falls by 2.0 meV per atom, or 0.14 eV in all. The hops are those of the distorted supercell, with one of each kind standing for the rest.", "As the potential relaxes it, without DFT, the vacancy is lowest at Ba1. It is 0.23 eV higher at Ba2.", "On the potential's vacancy and saddle, r²SCAN found forces of 0.10 eV/Å (rms). Relaxing them in r²SCAN moved atoms by up to 0.04 Å. That took 1 step for the vacancy and 1 step for the saddle.", "Of 8 candidate hops, the potential has a finished band for 3. With no correction for the cell's size, it has the limiting hop's top at 3.10 eV. The lowest hop that this calculation left to the potential is one from Ba1 to Ba1, of 3.88 Å along b, with its top at 3.90 eV.", "No barrier is given for all three directions, since the search in the learned potential found no path in all three directions among the hops of up to 6.3 Å that it screened. It dropped 5 of those, for lying over about 5 eV halfway or for sliding to another resting place. Longer hops weren't tried.", "In the supercell the potential has 3.10 eV for the saddle that limits its own easiest path, and on the same structures, with no atom moved, a second potential, PET-OMat, has 3.26 eV.", "The remaining notes are on the crystal's structure and ground state.", "Another structure of this formula, one from the Materials Project in space group Pnma, lies 6 meV per atom below the crystal."]}, "run_times": {"this_property": ["The learned potential PET-MAD, relaxations and nudged elastic bands for a vacancy's hops, then single points of the smaller cell in PET-OMat (71 atoms, at least 3 paths, minima and saddles relaxed again with 287 atoms): 5.2 min on 16 vCPUs (AMD EPYC).", "The learned potential PET-MAD, finite-difference Hessian to precondition DFT's steps, 3 runs (71 atoms): 49 to 62 s each on 4 vCPUs, summing to 2.7 min.", "r²SCAN single point, 6 runs (71 atoms, 1 k-point, charged cell): 18 to 25 s each on 4 vCPUs (AMD EPYC), summing to 2.2 min.", "Together these used 1.7 vCPU-hours."]}}